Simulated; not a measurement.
{"formula": "RhRuSe4", "space_group": "P2_1/c", "property": "optical response and colour of a metal", "method": {"name": "r²SCAN", "program": "dft", "known_error": "In our tests on 21 metals, its reflectance near 633 nm missed the measured one by 4 percentage points in the median, but by 19 to 28 in copper, TiN and AuAl₂, and in an earlier test by 38 in VN."}, "notes": ["The spectrum is that of independent particles, without local fields or spin–orbit coupling. The free electrons' damping isn't calculated, but taken as 0.1 eV. The transitions between bands are smeared by 0.1 eV, and their lifetimes, which would smooth peaks and dips, are left out.", "A reflectance is a flat surface's at normal incidence, and the colour is that of its mirror reflection in daylight. They and ε are means over polarisations. The film is free-standing and has that mean ε, and the sunlight is AM1.5G. The sphere is far smaller than the wavelength, and a value for a range is a mean over photon energy.", "The lowest plasmon is taken as the first energy at which ε₁ rises through zero with an ε₂ under 2, or under 5 if that zero is sharp. The strongest peak of energy loss can lie far higher."], "values": {"unscreened_plasma_energy_of_free_electrons_eV": 2.62, "least_unscreened_plasma_energy_over_polarisations_eV": 2.22, "polarisation_of_plasmon_and_onset": "in the direction in which the crystal conducts best", "lowest_plasmon_eV": 6.93, "interband_onset_eV": null, "reflectance_percent": {"450 nm": 49, "550 nm": 47, "633 nm": 46, "650 nm": 45}, "permittivity_at_633_nm": {"ε1": 20, "ε2": 13}, "interband_ε2": {"0.5 eV": 32, "0.75 eV": 19, "1 eV": 8.9, "1.25 eV": 5.7, "1.5 eV": 3.5, "2 eV": 14, "3 eV": 20, "5 eV": 11}, "colour_CIELAB": {"L*": 74, "a*": -1, "b*": -2, "C*": 2}, "sunlight_absorbed_by_an_opaque_piece_percent": 56, "daylight_through_a_10_nm_film_percent": 22, "width_of_hyperbolic_range_eV": 0.0, "absorption_of_a_small_sphere_in_water_um2_per_um3": {"400 to 700 nm": 7.5, "700 to 1350 nm": 4.7}, "mean_interband_ε2_from_800_to_2500_nm": 12}, "structure": {"cell": {"a": 5.995, "b": 6.011, "c": 6.012, "beta": 90.01}, "sites": [["Rh", "2a", 0, 0, 0], ["Ru", "2d", 0.5, 0, 0.5], ["Se", "4e", 0.1254, 0.1209, 0.6203], ["Se", "4e", 0.3812, 0.6241, 0.6244]], "relaxed_in": "r²SCAN", "starting_structure": "a calculated one from the Alexandria database"}, "ground_state": {"method": "r²SCAN", "program": "dft", "energy_above_hull_meV_per_atom": 38, "magnetic_order": "none"}, "notes_on_the_results": {"notes": ["The free electrons' plasma energy is 2.62 eV (2.8 along b, 2.8 at 39° from c and 2.2 at 39° from a). The plasmon is given for light polarised in the direction in which the crystal conducts best. That polarisation's ε₁ first rises through zero at 0.98 eV, but with an ε₂ of 13 that is too damped to count as a plasmon. The lowest zero that is sharp, or has little loss, is the plasmon at 6.93 eV.", "Up to 8 eV, the mean ε₂ of the transitions between bands has a local peak of 21 at 2.8 eV. For light polarised in the direction in which the crystal conducts best, the ε₂ of the transitions between bands is already over 1 at 0.3 eV, the lowest energy that is looked at, so no onset is given. A clear window, in which it stays under 1 just above the plasmon, is looked for only where the plasmon lies under 5 eV.", "At 633 nm, depending on the polarisation, the reflectance runs from 44 to 47%, a contrast of 3 points.", "Between 0.5 and 5 eV, a small sphere of it in water absorbs with its most prominent peak at 0.97 eV, where its cross-section for each volume is 9.2 μm² per μm³ and ε is −1.1 + 8.5i for the polarisation that absorbs most. By 5 eV that cross-section has risen further, to 49. The sphere's plasmon needs ε₁ near −3.5 and a small ε₂.", "From 3.87 eV to 4.08 eV, ε₁ is negative for one polarisation and positive for another. But to count as hyperbolic it has to be larger in size than ε₂ in both, and no such range is 0.05 eV wide. Within that stretch it comes nearest at 4.00 eV, where ε is −1.3 + 16i along b and 1.3 + 18i nearly perpendicular to the ab plane."]}, "run_times": {"this_property": ["r²SCAN single point with independent-particle optics (12 atoms, 250 k-points, 182 bands, k·p interpolation between the k-points): 56 s on 16 vCPUs (AMD EPYC)."]}}